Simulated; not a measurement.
{"property": "how strain changes a hop's barrier", "host": "diamond", "formula": "C", "defect": "Sn on a site of C paired with a vacancy of C", "symbol": "Sn_C–v_C", "method": "Plane-wave PAW DFT, in a supercell of 256 sites with one k-point away from Γ, Gaussian smearing of 0.01 eV and no symmetry, at 0 K and without vibrations, dispersion or spin–orbit coupling. The starts are the lowest form and the highest saddle of the lowest path for long-range travel that a search with elastic bands had found in r²SCAN, without strain and with an older build. That path keeps the vacancy within 3.0 Å of the guest. r²SCAN relaxed the atoms to 0.005 eV/Å without strain, and to 0.01 at each strain of the series. The saddle, to twice those forces, came from a minimum-mode search that tested its curvature and order once but not its ends, and was mostly followed by relaxations across that mode and our own Newton steps along it. HSE06 and PBEsol each moved the atoms again, without strain. Each method has its own lattice and elastic constants, and its cutoff's middle is 450 eV in r²SCAN, 390 eV in HSE06 and 390 eV in PBEsol. Each relaxed cell was searched for lower electronic states. A strained one starts from the unstrained structure and magnetic order, so another form may come lower under strain. Dipoles come from the stress less the perfect supercell's, averaged over the defect's own symmetry. Charged formation energies have Kumagai and Oba's correction, with r²SCAN's static permittivity and its slope in the strain. Their dipoles take the band edge's own slope, in place of the program's estimated offset. A barrier is a plain difference of energies.", "known_error": "This kind missed its check against measurements. The main methods missed five measured migration volumes, all small, by 93% of their mean size on average. Only one was in a host with a gap, germanium, where r²SCAN has the right sign but over twice the size. No saddle's anisotropy was checked. A migration volume can depend on the supercell's size, mostly in oxides and Ge. In r²SCAN a larger supercell changed 13 of 77 migration volumes by over 10% and 0.5 Å³, with a median of 19% among those. Ten of them were among the 32 in oxides, and two among the five in Ge.", "definitions": "Strain and stress are positive in tension. The conventional cell's a lies along x and its b in the plane of x and y, and tensors are listed as xx, yy, zz, yz, xz and xy. The elastic dipole is minus the formation energy's slope in the strain, with the atoms' chemical potentials fixed. The relaxation volume is that energy's slope in the pressure, where 1 Å³ is 6.24 meV/GPa. It's the crystal's change of volume at a fixed number of sites. An atom's listed neighbours are only its nearest, and may leave out bonds that are over about a tenth longer. So these volumes and the series leave out the new site that a vacancy's atom may take elsewhere, which its formation volume and enthalpy would include. A charged defect's values depend on where its electrons go, and have the Fermi level tied to the valence band's top unless they name the conduction band. Where a strain splits either edge, dipoles and slopes take its mean. The barrier is the saddle's energy over the lowest form's, which needn't lie beside it, and leaves out the defect's formation. The migration dipole is the saddle's less the mean over the lowest form's orientations, and a positive migration volume means that pressure raises the barrier. Under biaxial strain the crystal is a film on the named plane with a free face, and under uniaxial stress a bar along the named direction with free sides, both by linear elasticity. Slopes are for the printed orientation under each equivalent plane or direction. The series takes at each sign the one that lowers the energy most, as if the defect could turn, and does so for the form and the saddle separately, so it gives the easiest copy of this hop, which needn't be enough for long-range travel. The barrier's slopes hold only while a strain splits the lowest form's orientations by less than kT.", "notes": ["In the search its energy depended noticeably on the supercell's size.", "This charge needn't be the stable one at a given Fermi level.", "The series changes the barrier by more than the margin at which the search met another saddle on this path. No such rival was strained, so at the larger strains this needn't be the barrier to travel."], "host_crystal": {"space_group": "Fd-3m", "a_b_c_Å": {"r²SCAN": [3.56, 3.56, 3.56], "HSE06": [3.545, 3.545, 3.545], "PBEsol": [3.554, 3.554, 3.554]}, "volume_per_atom_Å3": {"r²SCAN": 5.64, "HSE06": 5.57, "PBEsol": 5.61}, "bulk_modulus_GPa": {"r²SCAN": 451, "HSE06": 471, "PBEsol": 451}, "elastic_constants_in_r²SCAN_GPa": {"C11": 1113, "C12": 120, "C44": 588}, "band_gap_eV": {"r²SCAN": 4.36, "HSE06": 5.33, "PBEsol": 4.03}, "gap_under_pressure_meV_per_GPa": {"r²SCAN": 5.1, "HSE06": 5.3, "PBEsol": 5.0}}, "lowest_form": {"charge": -2, "net_spin_μB": 0, "structure_in_r²SCAN": {"point_group_within_0.04_Å": "-3m", "in_words": "One Sn lies between the sites, with 6 C at 2.09 Å. A site of C, which in the perfect crystal has 4 neighbours at a mean 1.54 Å, is empty, with 3 C at 1.72 Å from its middle. A second has the same distances.", "nearest_atoms_Å": ["Sn 0.00 0.00 0.00", "C -0.59 -1.42 1.42", "C -1.42 -0.59 -1.42", "C 0.59 1.42 -1.42", "C 1.42 0.59 1.42", "C -1.42 1.42 0.59", "C 1.42 -1.42 -0.59"]}, "Bader_charges_and_volumes_in_r²SCAN": "Sn +1.98 e and 9.3 Å³", "elastic_dipole_eV": {"r²SCAN": [32.5, 32.5, 32.5, 15.5, -15.5, 15.5], "HSE06": [33.3, 33.3, 33.3, 15.6, -15.6, 15.6], "PBEsol": [31.5, 31.5, 31.5, 14.8, -14.8, 14.8]}, "relaxation_volume_Å3": {"r²SCAN": 11.6, "HSE06": 11.3, "PBEsol": 11.2}, "relaxation_volume_with_the_Fermi_level_at_the_conduction_band_Å3": {"r²SCAN": 9.9, "HSE06": 9.6, "PBEsol": 9.6}}, "saddle": {"charge": -2, "net_spin_μB": 0, "structure_in_r²SCAN": {"point_group_within_0.04_Å": "mm2", "in_words": "One Sn lies between the sites, with 1 C at 1.81 Å and 6 C at 2.04 to 2.17 Å. One C has 2 C at 1.40 Å and 1 Sn at 1.81 Å, and lies 0.60 Å from a site of C, which in the perfect crystal has 4 neighbours at a mean 1.54 Å. A site of C, which in the perfect crystal has 4 neighbours at a mean 1.54 Å, is empty, with 1 C at 1.60 Å, 2 C at 1.78 Å and 1 C at 1.95 Å from its middle. A second has the same distances.", "nearest_atoms_Å": ["C 0.00 0.00 -1.20", "Sn 0.00 0.00 0.61", "C -0.93 0.93 -1.67", "C 0.93 -0.93 -1.67", "C -1.77 -1.77 -0.71", "C 1.77 1.77 -0.71", "C 0.15 -1.90 1.33", "C 1.90 -0.15 1.33", "C -1.90 0.15 1.33", "C -0.15 1.90 1.33", "C 1.02 -1.02 2.24", "C -1.02 1.02 2.24"]}, "Bader_charges_and_volumes_in_r²SCAN": "Sn +2.05 e and 9.0 Å³; C -0.53 e and 6.8 Å³", "elastic_dipole_eV": {"r²SCAN": [33.3, 33.3, 82.1, 0.0, 0.0, -28.4], "HSE06": [33.6, 33.6, 83.3, 0.0, 0.0, -29.2], "PBEsol": [32.5, 32.5, 78.6, 0.0, 0.0, -27.5]}, "relaxation_volume_Å3": {"r²SCAN": 17.6, "HSE06": 17.1, "PBEsol": 17.0}, "relaxation_volume_with_the_Fermi_level_at_the_conduction_band_Å3": {"r²SCAN": 16.0, "HSE06": 15.4, "PBEsol": 15.4}}, "hop": {"largest_moves_between_its_ends": "Sn by (1.1, 1.1, 0.0) Å and C by (-0.9, -0.9, 0.0) Å", "barrier_eV": {"r²SCAN": 9.91, "HSE06": 10.35, "PBEsol": 9.54}, "migration_dipole_eV": {"r²SCAN": [0.7, 0.7, 49.5, 0.0, 0.0, -28.4], "HSE06": [0.3, 0.3, 49.9, 0.0, 0.0, -29.2], "PBEsol": [1.0, 1.0, 47.1, 0.0, 0.0, -27.5]}, "migration_volume_Å3": {"r²SCAN": 6.0, "HSE06": 5.7, "PBEsol": 5.8}, "slopes_of_the_barrier": {"meV_per_%_of_biaxial_strain": {"(0 0 1)": {"r²SCAN": 92, "HSE06": 115, "PBEsol": 104}, "(0 1 0), (1 0 0)": {"r²SCAN": -501, "HSE06": -501, "PBEsol": -478}}, "meV_per_%_of_strain_under_uniaxial_stress": {"[1 1 0]": {"r²SCAN": 333, "HSE06": 352, "PBEsol": 330}, "[1 -1 0]": {"r²SCAN": -243, "HSE06": -239, "PBEsol": -227}, "[1 0 -1], [0 1 1], [1 0 1], [0 1 -1]": {"r²SCAN": -247, "HSE06": -248, "PBEsol": -236}}}, "classical_rates_with_an_assumed_prefactor_of_1e13_per_s": {"at_400_°C": {"log10_of_hops_per_s": {"r²SCAN": -61.2, "HSE06": -64.5, "PBEsol": -58.4}, "factor_at_1_GPa_of_pressure": {"r²SCAN": 0.52, "HSE06": 0.54, "PBEsol": 0.54}, "range_of_the_methods_in_decades": 6.1}, "at_1000_°C": {"log10_of_hops_per_s": {"r²SCAN": -26.2, "HSE06": -28.0, "PBEsol": -24.8}, "factor_at_1_GPa_of_pressure": {"r²SCAN": 0.71, "HSE06": 0.72, "PBEsol": 0.72}, "range_of_the_methods_in_decades": 3.2}}}, "agreement_of_the_methods": "Each of the defect's volumes and slopes has 3 methods. Of the 10 that aren't close to zero, they agree on every sign, and their range is a median 5% of the largest size.", "series_in_r²SCAN": {"hydrostatic_pressure": {"volume_change_%": [-1.5, 0.0, 1.5], "pressure_GPa": [6.97, 0.0, -6.56], "lowest_form": {"mean_distance_from_Sn_to_its_6_nearest_C_Å": [2.076, 2.086, 2.097], "mean_distance_from_an_empty_site_of_C_to_its_neighbours_less_any_that_has_left_its_site_Å": [1.709, 1.718, 1.727]}, "saddle": {"mean_distance_from_Sn_to_its_1_nearest_C_Å": [1.8, 1.807, 1.815], "mean_distance_from_an_empty_site_of_C_to_its_neighbours_less_any_that_has_left_its_site_Å": [1.768, 1.779, 1.789]}, "barrier_eV": [10.163, 9.908, 9.654]}, "biaxial_strain_on_(0 0 1)_unless_another_is_named": {"strain_%": [-2.0, -1.0, 0.0, 1.0, 2.0], "stress_GPa": [-26.07, -12.54, 0.0, 11.62, 22.38], "volume_change_per_unit_strain": 1.78, "lowest_form": {"mean_distance_from_Sn_to_its_6_nearest_C_Å": [2.063, 2.075, 2.086, 2.098, 2.111], "mean_distance_from_an_empty_site_of_C_to_its_neighbours_less_any_that_has_left_its_site_Å": [1.697, 1.707, 1.718, 1.728, 1.739]}, "saddle": {"plane": ["(0 0 1)", "(0 0 1)", null, "(0 1 0)", "(0 1 0)"], "mean_distance_from_Sn_to_its_1_nearest_C_Å": [1.794, 1.801, 1.807, 1.818, 1.828], "mean_distance_from_an_empty_site_of_C_to_its_neighbours_less_any_that_has_left_its_site_Å": [1.756, 1.767, 1.779, 1.792, 1.805]}, "barrier_eV": [9.684, 9.806, 9.908, 9.408, 8.912]}, "uniaxial_stress_along_[1 1 0]_unless_another_is_named": {"strain_%": [-1.0, 0.0, 1.0], "stress_GPa": [-12.3, 0.0, 11.54], "volume_change_per_unit_strain": 0.88, "lowest_form": {"direction": ["[1 -1 0]", null, "[1 1 0]"], "mean_distance_from_Sn_to_its_6_nearest_C_Å": [2.08, 2.086, 2.092], "mean_distance_from_an_empty_site_of_C_to_its_neighbours_less_any_that_has_left_its_site_Å": [1.716, 1.718, 1.726]}, "saddle": {"direction": ["[1 1 0]", null, "[1 0 -1]"], "mean_distance_from_Sn_to_its_1_nearest_C_Å": [1.805, 1.807, 1.812], "mean_distance_from_an_empty_site_of_C_to_its_neighbours_less_any_that_has_left_its_site_Å": [1.773, 1.779, 1.785]}, "barrier_eV": [9.721, 9.908, 9.818]}}, "run_times": ["r²SCAN relaxation and search for lower states of the perfect supercell, in the DFT code (256 atoms): 114 s on 8 vCPUs (AMD EPYC).", "r²SCAN relaxation and search for lower states, in the DFT code (255 atoms): 143 s on 8 vCPUs (AMD EPYC).", "r²SCAN relaxations and searches for lower states under strain of the perfect supercell, in the DFT code, 6 runs (256 atoms): 117 to 241 s each on 8 vCPUs (AMD EPYC).", "r²SCAN relaxations and searches for lower states under strain, in the DFT code (255 atoms): 825 s on 8 vCPUs (AMD EPYC).", "r²SCAN saddle search and search for lower states, in the DFT code (255 atoms): 1,777 s on 8 vCPUs (Intel Xeon).", "r²SCAN saddle searches and searches for lower states under strain, in the DFT code (255 atoms): 4,141 s on 8 vCPUs (Intel Xeon).", "HSE06 relaxation and search for lower states of the perfect supercell, in the DFT code (256 atoms): 571 s on 8 vCPUs (AMD EPYC).", "HSE06 relaxation and search for lower states, in the DFT code (255 atoms): 23 s on one H100.", "HSE06 saddle search and search for lower states, in the DFT code (255 atoms): 32 s on one H100.", "PBEsol relaxation and search for lower states of the perfect supercell, in the DFT code (256 atoms): 39 s on 8 vCPUs (AMD EPYC).", "PBEsol relaxation and search for lower states, in the DFT code (255 atoms): 54 s on 8 vCPUs (AMD EPYC).", "PBEsol saddle search and search for lower states, in the DFT code (255 atoms): 219 s on 8 vCPUs (Intel Xeon)."]}